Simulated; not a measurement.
{"formula": "LaRh2Ga9", "space_group": "P6/mmm", "property": "orbital make-up of the electronic states", "method": {"name": "r²SCAN, with Löwdin's projections of the states", "program": "our DFT code", "known_error": "In our tests on 61 crystals, our DFT code and VASP agreed within 0.05 eV on a centre and 1 point on a share nine times in ten, but another choice of orbitals often changes a share by 10 to 60% of itself, and typically moves a centre by 0.1 eV, or by 0.3 for an early metal's d and 0.7 for a metal's p."}, "notes": ["Our DFT code projects the states on free atoms' orbitals, made orthogonal by Löwdin's method, and our own script averages over energy, so counts and shares are approximate.", "A shell's centre is the mean energy of the middle 80% of its filled states, over all its element's atoms, and its marks are the means around their 10% and 90% points. Its count includes its share of the bonds, so a formally empty shell has one too.", "Energies are from the Fermi level, and states are counted down to −12 eV, or −17 for La 5d, Ga 4s and Ga 4p. A shell may have gaps between its marks, so its centre is a mean and needn't be a level. Weight in a distant band can pull a mark far out, and the centre too.", "Densities of states are of both spins, and are converged to about 5%, except beside narrow peaks and in dips. Those at the Fermi level are averaged over about 0.1 eV, so beside a steep edge they take in its tail.", "The rest of the states lies in shells that aren't named, such as most elements' outer s, or in no orbital, as between the atoms. Most metals' empty p shells aren't projected on, so their neighbours' counts and shares take in part of that weight.", "The d shell of La is wide enough to take in part of the neighbours' states, so its weight in the filled states and at the Fermi level can be too high.", "The f shell of La is empty in the free atom, so its count is mixed in from other states, and its weight in the filled states and at the Fermi level depends much on the projection."], "caution": "The crystal's structure or ground state is in some doubt; see the notes after the results.", "values": {"filled_shells": {"La 5d": {"electrons_per_atom": 2.0, "centre_eV": -2.77, "lower_mark_eV": -7.3, "upper_mark_eV": -0.3}, "La 4f": {"electrons_per_atom": 0.2, "centre_eV": -1.65, "lower_mark_eV": -4.1, "upper_mark_eV": -0.2}, "Rh 4d": {"electrons_per_atom": 8.3, "centre_eV": -3.92, "lower_mark_eV": -5.9, "upper_mark_eV": -2.0}, "Ga 4s": {"electrons_per_atom": 1.1, "centre_eV": -6.98, "lower_mark_eV": -10.3, "upper_mark_eV": -3.0}, "Ga 4p": {"electrons_per_atom": 2.0, "centre_eV": -4.19, "lower_mark_eV": -9.0, "upper_mark_eV": -1.2}}, "states_at_the_fermi_level_per_eV_per_atom": 0.41, "mean_states_per_eV_per_atom_in_ranges_from_the_fermi_level": {"−1.5 to 0 eV": 0.26, "−0.3 to 0 eV": 0.21, "0 to 0.3 eV": 0.47, "0 to 1.5 eV": 0.97}, "shares_at_the_fermi_level_percent": {"Ga 4p": 30, "Ga 4s": 23, "La 5d": 19, "Rh 4d": 18, "La 4f": 5, "the rest": 5}, "states_at_the_fermi_level_per_eV_per_atom_of_its_element": {"La 5d": 0.92, "La 4f": 0.26, "Rh 4d": 0.44, "Ga 4s": 0.13, "Ga 4p": 0.17}}, "structure": {"cell": {"a": 8.089, "c": 3.846}, "sites": [["La", "1a", 0, 0, 0], ["Rh", "2c", "1/3", "2/3", 0], ["Ga", "3f", 0.5, 0, 0], ["Ga", "6m", 0.2014, 0.4028, 0.5]], "relaxed_in": "r²SCAN", "starting_structure": "a calculated one from the Alexandria database"}, "ground_state": {"method": "r²SCAN", "program": "our DFT code", "energy_above_hull_meV_per_atom": 97, "magnetic_order": "ferromagnetic", "kind_of_order_is_decided_in_this_method": false}, "notes_on_the_results": {"notes": ["Within 1.5 eV of the Fermi level the density of states, per eV and atom and averaged over about 0.1 eV, is highest (2.64) at +1.40 eV. Within 1.5 eV of the Fermi level it is lowest (0.16) at −0.40 eV.", "The remaining notes are on the crystal's structure and ground state.", "The magnetic order is undecided, since the lowest states are too close to rank with confidence. DFT often gives a metal weak moments that the real one lacks, so this one's may not be real."]}, "run_times": {"this_property": ["Our DFT code, r²SCAN single point with density of states, 2 runs (12 atoms, 1,700-point k-mesh for the density of states, spin-polarised): 57 s (225 k-points) and 3.3 min (896 k-points) on 16 vCPUs (Intel Xeon)."]}}